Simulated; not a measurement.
{"formula": "Zn2TeSe", "space_group": "Cm", "property": "point defect", "of": {"defect": "Te vacancy", "site": ["Te", "2a", 0.6761, 0, 0.54]}, "method": {"name": "HSE06 supercell at one k-point, with the atoms held where r²SCAN+rVV10 left them after a search in PBEsol, and corrected for its size", "program": "VASP 6.6.1, with our DFT code for the band gap and the permittivities, and pydefect 0.10.1 for the correction", "known_error": "Seven anion vacancies' levels were 0.5 eV from measured ones on average."}, "notes": ["Charges from +2 to −4 were calculated, in a supercell of 48 atoms whose images lie 11.0 Å apart. There, at one mean-value k-point, away from Γ, VASP relaxed 22 defect structures with PBEsol, and then, with r²SCAN+rVV10, the best at each charge that the defect held. A relaxation stops, often at its first step in the second functional, once it is predicted to gain under 4 meV more in the first or 8 meV in the second, and that gain is counted. One that runs out of steps may have up to 50 meV left. The size correction (after Kumagai and Oba) uses a static permittivity of 9.9 to 10.1 by axis. Of two sites it is on the one that is lowest at a charge of +2, by 0.01 eV in PBEsol. Its other charges were started only there, and on another site its levels may differ.", "Only the nearest neighbours are listed, so longer bonds may be left out.", "The remaining notes are on the crystal's structure and ground state.", "The gap in r²SCAN+rVV10 is typically 20 to 30% too narrow, by our tests.", "With spin–orbit coupling a gap in r²SCAN+rVV10 is usually too narrow, so it needn't be nearer the real one than the gap without."], "caution": "Some of these results are doubtful; see the notes after them.", "structure": {"cell": {"a": 13.736, "b": 4.154, "c": 7.17, "beta": 100.22}, "sites": [["Zn", "2a", 0, 0, 0], ["Zn", "2a", 0.2363, 0, 0.7482], ["Zn", "2a", 0.4827, 0, 0.4668], ["Zn", "2a", 0.7463, 0, 0.2215], ["Te", "2a", 0.4301, 0, 0.8009], ["Te", "2a", 0.6761, 0, 0.54], ["Se", "2a", 0.1819, 0, 0.0543], ["Se", "2a", 0.9276, 0, 0.2906]], "relaxed_in": "r²SCAN+rVV10", "starting_structure": "a calculated one from the Alexandria database"}, "values": {"host_band_gap_eV": 2.1, "stable_charges": [2, 0, -2], "further_charges_may_be_stable": true, "transition_levels": [{"charges": "+2/0", "above_valence_band_eV": 1.03, "below_conduction_band_eV": 1.07}, {"charges": "0/-2", "above_valence_band_eV": 1.79, "below_conduction_band_eV": 0.31}]}, "ground_state": {"method": "r²SCAN+rVV10", "program": "our DFT code", "energy_above_hull_meV_per_atom": 18, "magnetic_order": "none"}, "notes_on_the_results": {"notes": ["VASP then ran HSE06 on six of the defect's structures and on the perfect cell, with the atoms held. Those are the states that were stable in r²SCAN or might become so, and the hybrid hasn't tested any other charge. The valence-band top is the perfect cell's highest level, moved by r²SCAN's step from its k-point to the true top, and the gap of 2.1 eV is HSE06's by our DFT code. These values leave out spin–orbit coupling, which narrows the ground state's gap by 0.17 eV.", "As the Fermi level rises through the gap, the defect's charge goes from +2 to 0, then −2. (+2/0) lies 1.03 eV above the valence-band top and 1.07 eV below the conduction-band bottom. It takes more than one electron at once (negative U), and there the charge +1 lies 0.52 eV higher. (0/−2) lies 1.79 eV above the valence-band top and 0.31 eV below the conduction-band bottom. It takes more than one electron at once (negative U), and there the charge −1 lies 0.16 eV higher.", "Counting from the valence-band top, the study from r²SCAN+rVV10's energies, in the same gap, has (+2/0) at 0.90 eV; (0/−2) at 1.62 eV.", "At a charge of +2, its 4 nearest Zn (at first 2.61 to 2.63 Å away) move about 0.5 Å outwards. At a charge of 0, its 4 nearest Zn (at first 2.61 to 2.63 Å away) move by up to 0.4 Å outwards and 0.7 Å inwards. At a charge of −2, one Zn atom nearby moves 1.4 Å towards the site, and then has 1 Zn at 2.43 Å and 2 Te at 2.74 to 2.85 Å, while one other Zn atom moves 1.3 Å towards the site.", "The study in r²SCAN has these doubts, which the hybrid hasn't tested. With the Fermi level at the conduction-band bottom, Se on Te's site and a distant vacancy of Se together cost 0.5 eV less, so there this vacancy may turn into such a pair.", "Another form of this crystal is 4 meV per atom lower, so this one may be unstable to a distortion that this supercell can't hold."]}, "run_times": {"this_property": ["Our DFT code, r²SCAN single point, 2 runs (8 atoms): 9 s (60 k-points) and 20 s (192 k-points) on 4 vCPUs (AMD EPYC).", "Our DFT code, r²SCAN single point with band energies, 4 runs (8 atoms): from 11 s (60 k-points, bands at 15 k-points) to 27 s (60 k-points, bands at 108 k-points) on 4 vCPUs (AMD EPYC), summing to 63 s.", "Our DFT code, HSE06 single point with band energies (8 atoms, 64 k-points, bands at 1 k-point): 72 s on 16 vCPUs (AMD EPYC).", "Our DFT code, r²SCAN DFPT Γ-point phonons, permittivity and Born charges with their ground state (8 atoms, 80 k-points, 480-point k-mesh for the density and further k-points of its own for the field's response): 2.2 min on 16 vCPUs (AMD EPYC).", "pydefect, finite-size charge corrections, 32 runs: 1 to 4 s each on 4 vCPUs, summing to 74 s.", "Its runs, timed or not, include those on the perfect crystal, and the semilocal search for the defect's structures."]}}